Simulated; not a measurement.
{"formula": "Sr0.25Y0.75PtSn", "space_group": "Pnma", "property": "random alloy", "of": {"alloy": "Sr1-xYxPtSn", "x": 0.75}, "method": {"name": "r²SCAN on a special quasirandom cell of 60 atoms, at 0 K and without the entropy of mixing", "program": "The DFT code, and icet 4.0 for the arrangement", "known_error": "We have no test on such alloys, and in our tests on eight alloys of two metals, the mixing energy missed the measured or fitted one by 17 meV per atom on average, and by 48 in Cu–Au."}, "notes": ["Neither end member was found to have moments, and the cell was calculated without spin.", "The formation energy is relative to hcp Y (ferromagnetic in r²SCAN, unlike the real metal; the moments lower that metal by about 40 meV per Y atom), fcc Sr (ferromagnetic in r²SCAN, unlike the real metal; the moments lower that metal by about 8 meV per Sr atom), fcc Pt and grey Sn.", "r²SCAN puts grey tin, the reference for Sn, about 0.1 eV per atom too far below white tin, the metal (against the real difference in Mehl et al., arXiv:2010.07168). So a metal's formation energy can be about 0.1 eV too high for each Sn atom, as our fit to measured intermetallics also finds, with a wide scatter. That changes its energy above the hull only where elemental Sn is a competing phase."], "values": {"mixing_energy_meV_per_atom": 13.9, "interaction_parameter_eV_per_shared_site": 0.222, "formation_energy_eV_per_atom": -1.098, "density_g_per_cm3": 9.92, "volume_Å3_per_atom": 22.45, "volume_above_vegards_law_percent": -0.1}, "structure": {"cell": {"a": 7.332, "b": 4.587, "c": 8.009}, "sites": [[{"Sr": 0.25, "Y": 0.75}, "4c", 0.0128, 0.25, 0.1957], ["Pt", "4c", 0.288, 0.25, 0.9081], ["Sn", "4c", 0.1771, 0.25, 0.5833]], "relaxed_in": "r²SCAN", "starting_structure": "one between the relaxed SrPtSn and YPtSn, both begun in the structure of SrPtSn, which is a measured one from the Crystallography Open Database"}, "ground_state": {"method": "r²SCAN", "program": "dft", "energy_above_hull_meV_per_atom": 23}, "notes_on_the_results": {"notes": ["Among measured and predicted phases the hull is of YPtSn (P-62m) and SrPtSn (Pnma), and lies 9 meV per atom below the end members in this structure, from which the mixing energy is taken.", "The mixing energy takes the end members on the cell's own k-points, and would be 13.5 meV per atom with them on their usual meshes. In our tests on small cells of metals, the k-points left errors of up to 4 meV per atom in the mixing energy.", "The structure is the supercell's average, in SrPtSn's symmetry, and the atoms lie up to 0.19 Å from its sites. A learned potential took the relaxation's first steps, and DFT finished it."]}, "run_times": {"this_property": ["r²SCAN single point, 4 runs (12 atoms): from 10 s (128 k-points, light settings) to 25 s (128 k-points, spin-polarised, light settings) on 4 vCPUs (AMD EPYC), summing to 72 s.", "r²SCAN single point (12 atoms, 320 k-points): 16 s on 16 vCPUs (AMD EPYC).", "r²SCAN relaxation (12 atoms, 128 k-points, 6 steps): 11 s on 16 vCPUs (AMD EPYC).", "r²SCAN single point with band energies (12 atoms, 160 k-points, bands at 160 k-points): 17 s on 16 vCPUs (AMD EPYC).", "r²SCAN single point with density of states (12 atoms, 72 k-points, 576-point k-mesh for the density of states): 12 s on 16 vCPUs (AMD EPYC).", "r²SCAN+SOC single point with density of states (12 atoms, 72 k-points, 576-point k-mesh for the density of states): 40 s on 16 vCPUs (AMD EPYC).", "The learned potential PET-MAD, first guess at the structure, which DFT may not use (12 atoms): 12 s on 4 vCPUs (AMD EPYC).", "r²SCAN single point, 6 runs (12 atoms): from 12 s (128 k-points, light settings) to 27 s (320 k-points) on 4 vCPUs (AMD EPYC), summing to 2.1 min.", "r²SCAN single point, 3 runs: from 38 s (12 atoms, 400 k-points) to 4.5 min (60 atoms, 80 k-points) on 16 vCPUs (AMD EPYC), summing to 5.9 min.", "r²SCAN relaxation, 3 runs: from 11 s (12 atoms, 144 k-points, 5 steps) to 3.5 min (60 atoms, 36 k-points, 5 steps) on 16 vCPUs (AMD EPYC), summing to 4.0 min.", "r²SCAN relaxation (12 atoms, 54 k-points, 6 steps): 22 s on 4 vCPUs (AMD EPYC).", "r²SCAN single point with band energies (12 atoms, 168 k-points, bands at 174 k-points): 13 s on 16 vCPUs (AMD EPYC).", "The learned potential PET-MAD, relaxations of the shaken end members, with the choice of their supercell (60 atoms): 33 s on 4 vCPUs (AMD EPYC).", "icet and the learned potential PET-MAD, search for a special quasirandom structure, and its relaxation to start DFT from (60 atoms): 34 s on 4 vCPUs (AMD EPYC).", "Together these used 3.4 vCPU-hours.", "Of these, the runs added for a random alloy's supercell (methods run: r²SCAN, a learned potential) used 3.2 vCPU-hours.", "A calculation may also rest on runs that weren't added for it.", "Its runs, timed or not, include those on its pure end members."]}}